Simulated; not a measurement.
{"formula": "C12H11Cl2HgNOS", "space_group": "P-1", "property": "effective masses", "method": {"name": "r²SCAN+rVV10 without spin–orbit coupling or phonons, as the bare bands' conductivity masses, averaged over each edge's carriers at 300 K", "program": "The DFT code and BoltzTraP2 26.3.1"}, "notes": ["A carrier's mass is the harmonic mean over directions.", "The distance to the next band is the least at one k-point, among the states within 0.1 eV of the edge.", "A density-of-states mass gives the effective density of states at 300 K, and can lie under the conductivity mass where a band isn't parabolic.", "Values are capped at 50 mₑ. A heavier mass is only rough, and the interpolation's noise can make it far too light.", "Coordinates of k are in the reciprocal axes of the conventional cell.", "The remaining notes are on the crystal's structure and ground state.", "In a crystal of molecules, the gap in r²SCAN+rVV10 was typically 35 to 45% narrower than by G₀W₀ in our tests."], "caution": "Some of these results are doubtful; see the notes after them.", "structure": {"cell": {"a": 6.347, "b": 10.895, "c": 11.488, "alpha": 110.73, "beta": 99.26, "gamma": 107.82}, "sites": [["N", "2i", 0.222, 0.2001, 0.0181], ["H", "2i", 0.0321, 0.1663, 0.2637], ["H", "2i", 0.1295, 0.7268, 0.5951], ["H", "2i", 0.1048, 0.0657, 0.4601], ["H", "2i", 0.1963, 0.8217, 0.3807], ["H", "2i", 0.3417, 0.8688, 0.1008], ["H", "2i", 0.343, 0.8772, 0.8903], ["H", "2i", 0.2888, 0.5695, 0.4592], ["H", "2i", 0.3145, 0.8029, 0.251], ["H", "2i", 0.3293, 0.3265, 0.5706], ["H", "2i", 0.3514, -0.0099, 0.7035], ["H", "2i", 0.3933, 0.2214, 0.1965], ["Hg", "2i", 0.2525, 0.5286, 0.9088], ["C", "2i", 0.0222, 0.1768, 0.9324], ["C", "2i", 0.0233, 0.1689, 0.1699], ["C", "2i", 0.1829, 0.8562, 0.9157], ["C", "2i", 0.1828, 0.8516, 0.0348], ["C", "2i", 0.2258, 0.8616, 0.3072], ["C", "2i", 0.2245, 0.1978, 0.1353], ["C", "2i", 0.2735, 0.1108, 0.4482], ["C", "2i", 0.2978, 0.7731, 0.5838], ["C", "2i", 0.3604, 0.0202, 0.37], ["C", "2i", 0.3982, 0.2576, 0.5094], ["C", "2i", 0.3873, 0.6839, 0.5072], ["C", "2i", 0.423, 0.9203, 0.6451], ["O", "2i", 0.4107, 0.2251, 0.9831], ["S", "2i", 0.0697, 0.1926, 0.7923], ["Cl", "2i", 0.1856, 0.5189, 0.7004], ["Cl", "2i", 0.2885, 0.5366, 0.1186]], "relaxed_in": "r²SCAN+rVV10", "starting_structure": "a measured one from the Crystallography Open Database"}, "values": {"electron_mass_mₑ": 2.1, "electron_masses_by_direction_mₑ": {"at 21° from [110]": 1.4, "at 26° from [1−10]": 2.0, "at 15° from [011]": 4.6}, "electron_density_of_states_mass_mₑ": 2.0, "effective_density_of_conduction_states_at_300_K_per_cm3": 7.3e+19, "conduction_bottom_at": "Γ", "distance_to_the_next_conduction_band_eV": 0.14, "hole_mass_mₑ": 28, "hole_masses_by_direction_mₑ": {"at 24° from the normal to the ac plane": 20, "at 11° from [101]": 22, "at 17° from [1−1−1]": "over 50"}, "hole_density_of_states_mass_mₑ": 12, "effective_density_of_valence_states_at_300_K_per_cm3": 1.1e+21, "valence_top_at": "zone-boundary point k = (0, 0, 0.5)", "distance_to_the_next_valence_band_eV": 0.25}, "ground_state": {"method": "r²SCAN+rVV10", "program": "dft", "energy_above_hull_meV_per_atom": 269, "magnetic_order": "none"}, "notes_on_the_results": {"notes": ["Holes, whose edge lies at the zone-boundary point k = (0, 0, 0.5): 19.6 mₑ at 24° from the normal to the ac plane, 21.5 at 11° from [101] and 130 at 17° from [1−1−1], with a harmonic mean of 28.4. Their density-of-states mass, with all bands and valleys, is 12.4 mₑ. At the edge's own wavevector, the next band lies 0.31 eV lower. Among the states within 0.1 eV of the edge, that vertical distance falls to about 0.25 eV.", "The remaining notes are on the crystal's structure and ground state.", "Its volume ends 6% smaller than in the measured structure from which it began. The calculation leaves out thermal and zero-point expansion."], "on_the_method": {"known_error": "We have no test on crystals of molecules or on bands as narrow as its holes', whose masses depend strongly on the functional, and whose real carriers often hop as small polarons."}}, "run_times": {"this_property": ["r²SCAN+rVV10 single point with band energies, 6 runs (58 atoms, 24 k-points): from 19 s (bands at 1 k-point) to 88 s (bands at 320 k-points) on 16 vCPUs (Intel Xeon), summing to 4.6 min.", "BoltzTraP2, band interpolation and Boltzmann transport (58 atoms, 6 bands, 311 irreducible k-points): 4 s on 4 vCPUs (Intel Xeon).", "Together these used 74 vCPU-minutes."]}}